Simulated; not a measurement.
{"formula": "NaAl11O17", "space_group": "R3m", "property": "electric field gradients and quadrupole couplings", "method": {"name": "r²SCAN", "program": "dft", "known_error": "In our tests on 74 crystals, 83 quadrupole couplings of various elements lay typically 10% from the measured ones, and within 25% four times in five, though small ones can be far off."}, "notes": ["The gradients are for atoms at rest. Vzz is the tensor's principal value of largest size. A coupling is the size of eQVzz/h, for the isotope's tabulated quadrupole moment Q (Stone, IAEA, INDC(NDS)-0833, 2021). A site's number counts its element's sites in the structure's order.", "The remaining notes are on the crystal's structure and ground state.", "The gap in r²SCAN is typically 20 to 30% too narrow, by our tests."], "values": {"sites": {"Na": {"Vzz_1e21_V_per_m2": -1.11, "asymmetry": 0.0, "isotope": "23Na", "quadrupole_coupling_size_MHz": 2.78, "highest_NQR_line_MHz": 1.39}, "Al1": {"Vzz_1e21_V_per_m2": 1.0, "asymmetry": 0.0, "Vzz_axis": "along c (towards a neighbouring O)", "isotope": "27Al", "quadrupole_coupling_size_MHz": 3.54, "highest_NQR_line_MHz": 1.06}, "Al2": {"Vzz_1e21_V_per_m2": -2.41, "asymmetry": 0.0, "Vzz_axis": "along c (towards a neighbouring O)", "isotope": "27Al", "quadrupole_coupling_size_MHz": 8.55, "highest_NQR_line_MHz": 2.57}, "Al3": {"Vzz_1e21_V_per_m2": -2.53, "asymmetry": 0.0, "Vzz_axis": "along c (towards a neighbouring O)", "isotope": "27Al", "quadrupole_coupling_size_MHz": 8.98, "highest_NQR_line_MHz": 2.69}, "Al4": {"Vzz_1e21_V_per_m2": 0.2, "asymmetry": 0.0, "Vzz_axis": "along c (towards a neighbouring O)", "isotope": "27Al", "quadrupole_coupling_size_MHz": 0.721, "highest_NQR_line_MHz": 0.216}, "Al5": {"Vzz_1e21_V_per_m2": 0.28, "asymmetry": 0.0, "Vzz_axis": "along c", "isotope": "27Al", "quadrupole_coupling_size_MHz": 0.991, "highest_NQR_line_MHz": 0.297}, "Al6": {"Vzz_1e21_V_per_m2": 1.57, "asymmetry": 0.12, "Vzz_axis": "along c", "isotope": "27Al", "quadrupole_coupling_size_MHz": 5.57, "highest_NQR_line_MHz": 1.67}, "Al7": {"Vzz_1e21_V_per_m2": 1.38, "asymmetry": 0.78, "Vzz_axis": "at 72° to its shortest bond (to O)", "isotope": "27Al", "quadrupole_coupling_size_MHz": 4.91, "highest_NQR_line_MHz": 1.35}, "O1": {"Vzz_1e21_V_per_m2": 3.55, "asymmetry": 0.0, "isotope": "17O", "quadrupole_coupling_size_MHz": 2.2, "highest_NQR_line_MHz": 0.659}, "O2": {"Vzz_1e21_V_per_m2": 3.22, "asymmetry": 0.0, "isotope": "17O", "quadrupole_coupling_size_MHz": 1.99, "highest_NQR_line_MHz": 0.598}, "O3": {"Vzz_1e21_V_per_m2": 3.53, "asymmetry": 0.0, "isotope": "17O", "quadrupole_coupling_size_MHz": 2.18, "highest_NQR_line_MHz": 0.655}, "O4": {"Vzz_1e21_V_per_m2": -2.76, "asymmetry": 0.0, "isotope": "17O", "quadrupole_coupling_size_MHz": 1.71, "highest_NQR_line_MHz": 0.513}, "O5": {"Vzz_1e21_V_per_m2": -1.3, "asymmetry": 0.0, "isotope": "17O", "quadrupole_coupling_size_MHz": 0.805, "highest_NQR_line_MHz": 0.241}, "O6": {"Vzz_1e21_V_per_m2": 3.76, "asymmetry": 0.1, "isotope": "17O", "quadrupole_coupling_size_MHz": 2.33, "highest_NQR_line_MHz": 0.696}, "O7": {"Vzz_1e21_V_per_m2": -3.83, "asymmetry": 0.65, "isotope": "17O", "quadrupole_coupling_size_MHz": 2.37, "highest_NQR_line_MHz": 0.665}, "O8": {"Vzz_1e21_V_per_m2": -4.81, "asymmetry": 0.43, "isotope": "17O", "quadrupole_coupling_size_MHz": 2.98, "highest_NQR_line_MHz": 0.864}, "O9": {"Vzz_1e21_V_per_m2": 3.53, "asymmetry": 0.17, "isotope": "17O", "quadrupole_coupling_size_MHz": 2.18, "highest_NQR_line_MHz": 0.651}}}, "structure": {"cell": {"a": 5.597, "c": 33.875}, "sites": [["Na", "3a", 0, 0, -0.0001], ["Al", "3a", 0, 0, 0.1754], ["Al", "3a", 0, 0, 0.2746], ["Al", "3a", 0, 0, 0.3743], ["Al", "3a", 0, 0, 0.475], ["Al", "3a", 0, 0, 0.8249], ["Al", "9b", 0.1653, 0.8347, 0.5627], ["Al", "9b", 0.1672, 0.8328, 0.754], ["O", "3a", 0, 0, 0.1215], ["O", "3a", 0, 0, 0.3246], ["O", "3a", 0, 0, 0.528], ["O", "3a", 0, 0, 0.7306], ["O", "3a", 0, 0, 0.9203], ["O", "9b", 0.156, 0.844, 0.8579], ["O", "9b", 0.1629, 0.8371, 0.0607], ["O", "9b", 0.1677, 0.8323, 0.2541], ["O", "9b", 0.1761, 0.8239, 0.458]], "relaxed_in": "r²SCAN", "starting_structure": "a calculated one from the Materials Project"}, "ground_state": {"method": "r²SCAN", "program": "dft", "energy_above_hull_meV_per_atom": 17, "magnetic_order": "none"}, "notes_on_the_results": {"notes": ["By Löwdin's projections, Al2's p orbital along the axis of Vzz holds 0.41 electrons, and the two across it 0.38 each on average; Al3's p orbital along the axis of Vzz holds 0.41 electrons, and the two across it 0.38 each on average; Al6's p orbital along the axis of Vzz holds 0.40 electrons, and the two across it 0.41 each on average. These counts move charge from anions to cations, so they compare only between sites with like neighbours, and to about 0.03 electron. In our tests an imbalance of under 0.2 electron followed the gradient poorly."]}, "run_times": {"this_property": ["r²SCAN single point with electric field gradients (29 atoms, 196 k-points): 13 s on 16 vCPUs (Intel Xeon).", "r²SCAN single point (29 atoms, 196 k-points): 13 s on 16 vCPUs (Intel Xeon).", "Together these used 6.9 vCPU-minutes."]}}